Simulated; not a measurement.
{"formula": "TaSn2", "space_group": "Fddd", "property": "surface energy and work function", "of": {"face": "(0 1 0)", "termination": "Sn, with Ta2Sn2 at 0.81 Å beneath it as cut"}, "method": {"name": "r²SCAN on a slab", "program": "dft", "known_error": "In our r²SCAN tests, work functions were 0.2 eV too low on average and up to 0.7 (37 faces of 16 crystals), and five elements' mean surface energies within 21% of measurement; compounds' are untested."}, "notes": ["The surface stress is rough: in our test on one face of a metal, it went from 0.8 to 1.9 N/m with the mesh and the thickness.", "The cut breaks 29.3 Sn–Sn (3.29 to 3.64 Å), 14.6 Ta–Sn (2.94 to 2.96 Å) and 3.7 Ta–Ta (2.84 Å) bonds per nm², for the two new faces together.", "The slab is bare and stoichiometric. A learned potential (PET-OMat) chose its cut and starting positions, from which r²SCAN relaxed it. A reconstruction may have been missed, and no other thickness was tried.", "The values leave out spin–orbit coupling.", "The remaining notes are on the crystal's structure and ground state.", "r²SCAN puts grey tin, the reference for Sn, about 0.1 eV per atom too far below white tin, the metal (against the real difference in Mehl et al., arXiv:2010.07168). So a metal's formation energy can be about 0.1 eV too high for each Sn atom, as our fit to measured intermetallics also finds, with a wide scatter. That changes its energy above the hull only where elemental Sn is a competing phase."], "structure": {"origin_choice": 2, "cell": {"a": 5.68, "b": 9.809, "c": 19.26}, "sites": [["Ta", "16g", 0.125, 0.125, 0.2526], ["Sn", "16f", 0.125, 0.2928, 0.125], ["Sn", "16g", 0.125, 0.125, 0.5436]], "relaxed_in": "r²SCAN", "starting_structure": "a measured one from the Crystallography Open Database", "slab": {"atoms": 36, "thickness_A": 14.7, "surface_cell": {"a": 5.68, "b": 10.04, "gamma": 73.6}}}, "values": {"surface_energy_J_per_m2": 1.27, "work_function_eV": 4.12, "tensile_surface_stress_averaged_over_directions_N_per_m": 1.0, "outer_atoms_move_out_from_slab_middle_A": {"Sn": -0.2}}, "ground_state": {"method": "r²SCAN", "program": "dft", "energy_above_hull_meV_per_atom": 47, "magnetic_order": "none"}, "notes_on_the_results": {"notes": ["Another cut of this face gives 1.22 J/m²."]}, "run_times": {"this_property": ["The learned potential PET-OMat, first guess at the structure, which DFT may not use (12 atoms): 10 s on 4 vCPUs (AMD EPYC).", "The learned potential PET-OMat, screening and relaxations of candidate slabs, 3 runs (at most 112 atoms): from 32 s (1 face) to 3.0 min (14 faces) on 16 vCPUs, summing to 5.3 min.", "r²SCAN relaxation in a fixed cell, 6 runs (cell with vacuum): from 3.1 min (36 atoms, 28 k-points, 5 steps) to 15 min (36 atoms, 28 k-points, 6 steps) on 16 vCPUs, summing to 47 min.", "r²SCAN single point, 9 runs: from 37 s (12 atoms, 750 k-points) to 7.2 min (36 atoms, 60 k-points, cell with vacuum) on 16 vCPUs, summing to 17 min.", "Together these used 18 vCPU-hours.", "These runs were for 6 cuts of its faces together."]}}